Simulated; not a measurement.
{"title": "CCl₄(g) → CCl₃* + Cl*, at the two atoms of one dimer (bare Ga and bare As) on GaAs(001)-c(4×4)α", "sort": "dissociative adsorption", "process": "epitaxy on GaAs from the vapour, or its doping, pretreatment or contamination", "equation": "CCl₄(g) → CCl₃* + Cl*", "surface": "GaAs(001)-c(4×4)α: blocks of three Ga–As dimers on a whole layer of As. It is clean. The site is the two atoms of one dimer (Ga and As), which are bare. That dimer is the middle one of its block. In the equation, * marks a group on the surface.", "molecules": ["carbon tetrachloride"], "series": [{"series": "dissociative adsorption, as the face changes (reaction: CCl₄(g) → CCl₃* + Cl*; crystal: GaAs; cover of the other sites: none)", "what_changes": "the face", "here": "(001)-c(4×4)α, at the two atoms of one dimer (bare Ga and bare As)"}, {"series": "dissociative adsorption, as the reaction changes (crystal: GaAs; face: (001)-c(4×4)α; cover of the other sites: none; at the two atoms of one dimer (bare Ga and bare As))", "what_changes": "the reaction", "here": "CCl₄(g) → CCl₃* + Cl*"}], "method": {"slab": "The slab has 8 atomic layers, and was built at the bulk's r²SCAN+rVV10 lattice constants. Its lowest two layers are held, as is the underside's ending of H on three dangling bonds in four. The top's reconstruction and cover were chosen, and weren't tested against others. For this record DFT relaxed all but the 28 held atoms of the slab's 74 (Ga₂₇As₃₅H₁₂), in a periodic cell of 11.30 by 11.30 Å at 90° (1.28 nm²) that is 27.5 Å high.", "dft": "Plane-wave PAW DFT in our DFT code, with a cutoff of 510 eV (around which the plane waves fade out), a 2×2 mesh of k-points shifted from Γ by 0.5 and 0.5 of a step, Gaussian smearing of 0.02 eV and a dipole correction. Each gas is one molecule in a box, at the same cutoff. Structures were converged on r²SCAN+rVV10's own forces, to 0.03 eV/Å unless a doubt says otherwise, by our optimiser, in which a learned potential only chooses the next point. Each energy is then a single point with a search for lower electronic states, magnetic ones included. The values in HSE06-D3(BJ), rev-vdW-DF2 and RPBE are such single points on r²SCAN+rVV10's structures, and not those methods' own minima or saddles. RPBE has no dispersion term, so can put a state that dispersion binds, as it does a large adsorbed molecule, far too high.", "search": "Paths were searched with the potential PET-MAD (PET-MAD-S 1.6, learned from r²SCAN without spin), with D3(BJ) added. From 2 choices of reacting atoms it relaxed 94 poses with the bonds half made, tried to climb from 0 of them to saddles, and drove the bonds from 10 other starts, and found 5 paths, repeats included. The choices were of these sorts: CCl₃ goes to the Ga atom and Cl to the As atom; CCl₃ goes to the As atom and Cl to the Ga atom. One of the lowest paths was then tried in DFT. Each saddle has a negative curvature in DFT, and was followed down on both sides. A lower path, or another reaction altogether, may exist. Any barrier between the gas and the path's start wasn't searched for in DFT.", "zero_point_terms": "They are harmonic, from the vibrations of 11 atoms at and around the reacting bonds, with all the others held. Each is for r²SCAN+rVV10's own states, and needn't suit a method whose value is between others.", "warnings": "The optimiser's points go through the program's interface for dynamics, which can warn of a trajectory's energy whenever the search jumps to an unrelated structure. A real change of electronic state at a given structure shows against its single point, and is then listed as a doubt."}, "known_errors": ["This sort of step missed our check against measurements. Against 3 measured activation energies of hydrides' and HCl's sticking on Si(001) and Ge(001), with zero-point terms added and the lowest of our mechanisms for each, r²SCAN+rVV10 was off by 0.33 eV on average (98% of their mean size), and too low in each. On the same structures the error was 0.26 eV (77%) in HSE06-D3(BJ), 0.21 eV (62%) in rev-vdW-DF2, 0.19 eV (57%) in RPBE. An apparent activation energy of sticking is only a rough measure of the saddle's energy from the gas.", "In 94 random steps of this kind, a second search with two to four times the tries found a path more than 0.1 eV lower, or one with no barrier, in 6, where barriers averaged 1.0 eV. Six slower ones hadn't ended, and neither search can find a mechanism that wasn't among its routes.", "On our structures, mostly of non-metals, VASP's single points repeated 133 of r²SCAN+rVV10's barriers to 0.008 eV on average (1% of their mean size), and 159 reaction energies to 0.012 eV (1%). A finer k-mesh moved such values by under 0.01 eV on average (under 1%), and by 0.17 eV at most.", "Energies are electronic ones, extrapolated to no smearing, with no zero-point, thermal or entropy terms and no spin–orbit coupling. They hold for this slab and coverage, and the slab's size wasn't varied for this case."], "reacting_bonds": {"site_and_mechanism": "CCl₃ goes to the As atom and Cl to the Ga atom", "bonds_to_form": ["C75–As6", "Cl76–Ga4"], "bonds_to_break": ["C75–Cl76"]}, "outcome": "One saddle was found on the path.", "values": [{"quantity": "barrier"}, {"quantity": "saddle's energy from the gas"}, {"quantity": "reverse barrier"}, {"quantity": "largest rise"}, {"quantity": "adsorption energy", "definition": "The energy of the adsorbed complex less that of the reactants apart. It's negative where the gas binds, before it reacts. Only places near the reacting sites were searched.", "eV": {"r²SCAN+rVV10": -0.62, "HSE06-D3(BJ)": -0.72, "rev-vdW-DF2": -0.51, "RPBE": 0.26}, "agreement": "The slab's 3 methods with dispersion agree on the sign, and span 0.21 eV, or 34% of r²SCAN+rVV10's value. RPBE, without dispersion, has the opposite sign to r²SCAN+rVV10.", "zero_point_term_to_add_eV": {"r²SCAN+rVV10": 0.01}}, {"quantity": "reaction energy", "definition": "The energy of the path's end less that of the reactants apart. It's negative where the step releases energy. The product is the minimum in which this path ends, and may not be the lowest.", "eV": {"r²SCAN+rVV10": -1.9, "HSE06-D3(BJ)": -2.07, "rev-vdW-DF2": -1.64, "RPBE": -0.78}, "agreement": "The slab's 3 methods with dispersion agree on the sign, and span 0.43 eV, or 23% of r²SCAN+rVV10's value. RPBE, without dispersion, has the same sign as r²SCAN+rVV10.", "zero_point_term_to_add_eV": {"r²SCAN+rVV10": 0.01}}], "notes": ["Where two minima follow each other on the path, the saddle between them wasn't located. They can differ in conformation or in bonding.", "HSE06-D3(BJ)'s values are less sure, since the program warned of intermediate 1 (gap may close)."], "states": {"about": "All of these are r²SCAN+rVV10's, unless a key names another method. An atom's number is its place in the cell, and a bonded neighbour is any atom within about 1.3 times the sum of the covalent radii, which at a saddle can be a mere contact. Energies count from the surface before the step, with any arriving gas far away. An imaginary wavenumber is from DFT's curvature along a direction that the optimiser's model gave, so its size is a lower limit. Bader's charges are left out where their basins were doubtful, and on a slab with covalent bonds between like atoms, where their signs can mislead. Löwdin's are on another scale, and are too positive by the electrons that their orbitals miss, as their mean shows. Atoms' moments are Hirshfeld's. A slab's gap and edges are those of the whole thin slab at its k-points, surface states and underside included, so they aren't the material's own. Those points omit Γ, so they can overstate even the slab's gap, and serve only to compare states. Where a molecule has no bound empty level, its LUMO is a state of its box. The dipole is the whole cell's, and is positive where its positive end is on top.", "in_order": [{"state": "the surface before the step", "is": "a minimum", "bonded_neighbours_Å": {"Ga4": "As10 2.40, As11 2.40, As6 2.47", "As6": "Ga4 2.47, As12 2.50, As14 2.51"}, "loewdin_charges_e": {"Ga4": 0.25, "As6": 0.02, "mean of all atoms": 0.03}, "gap_eV": {"r²SCAN+rVV10": 1.15, "HSE06-D3(BJ)": 1.59}, "band_edges_from_the_vacuum_eV": {"r²SCAN+rVV10": {"highest_filled": -4.95, "lowest_empty": -3.79}, "HSE06-D3(BJ)": {"highest_filled": -5.14, "lowest_empty": -3.54}}, "dipole_e_Å": -0.17}, {"state": "the arriving gas", "is": "a molecule of CCl₄", "lengths_Å": {"C75–Cl76": 1.77}, "bonded_neighbours_Å": {"C75": "Cl76 1.77, Cl78 1.77, Cl79 1.77, Cl77 1.77", "Cl76": "C75 1.77"}, "loewdin_charges_e": {"C75": 0.1, "Cl76": 0.04, "mean of all atoms": 0.05}, "homo_lumo_gap_eV": {"r²SCAN+rVV10": 5.31, "HSE06-D3(BJ)": 6.55}}, {"state": "the adsorbed complex", "is": "a minimum off the path, the lowest that was found with the gas whole, which may lie at another site", "energy_eV": -0.62, "lengths_Å": {"C75–Cl76": 1.85, "Cl76–Ga4": 2.69, "Cl78–As7": 3.27}, "bonded_neighbours_Å": {"Ga4": "As11 2.41, As10 2.41, As6 2.49, Cl76 2.69", "As7": "Ga18 2.45, Ga15 2.47, As1 2.48", "C75": "Cl79 1.76, Cl77 1.76, Cl78 1.76, Cl76 1.85", "Cl76": "C75 1.85, Ga4 2.69", "Cl78": "C75 1.76"}, "loewdin_charges_e": {"Ga4": 0.18, "As7": -0.09, "C75": 0.07, "Cl76": 0.09, "Cl78": 0.1, "mean of all atoms": 0.03}, "gap_eV": {"r²SCAN+rVV10": 1.15, "HSE06-D3(BJ)": 1.62}, "dipole_e_Å": 0.03}, {"state": "the path's start", "is": "a minimum", "energy_eV": -0.46, "lengths_Å": {"C75–As6": 4.28, "Cl76–Ga4": 2.77, "C75–Cl76": 1.82}}, {"state": "the saddle", "is": "a saddle", "energy_eV": -0.25, "lengths_Å": {"C75–As6": 4.22, "Cl76–Ga4": 2.36, "C75–Cl76": 2.21}, "angles_deg": {"Cl76–C75–As6": 66, "C75–Cl76–Ga4": 111}, "imaginary_wavenumber_per_cm": 253, "bonded_neighbours_Å": {"Ga4": "Cl76 2.36, As11 2.43, As10 2.44, As6 2.50", "As6": "As12 2.49, As14 2.50, Ga4 2.50", "C75": "Cl78 1.72, Cl79 1.72, Cl77 1.73, Cl76 2.21", "Cl76": "C75 2.21, Ga4 2.36"}, "loewdin_charges_e": {"Ga4": 0.19, "As6": -0.01, "C75": 0.03, "Cl76": -0.08, "mean of all atoms": 0.03}, "moments_muB": {"cell": 0.0, "C75": 0.13}, "gap_eV": {"r²SCAN+rVV10": 0.05, "HSE06-D3(BJ)": 0.24}, "dipole_e_Å": 0.1}, {"state": "intermediate 1", "is": "a minimum", "energy_eV": -0.62, "lengths_Å": {"C75–As6": 4.07, "Cl76–Ga4": 2.19, "C75–Cl76": 3.26}, "bonded_neighbours_Å": {"Ga4": "Cl76 2.19, As10 2.48, As11 2.48, As6 2.53", "As6": "As12 2.49, As14 2.49, Ga4 2.53", "C75": "Cl78 1.69, Cl79 1.69, Cl77 1.70", "Cl76": "Ga4 2.19"}, "loewdin_charges_e": {"Ga4": 0.27, "As6": 0.0, "C75": -0.04, "Cl76": -0.3, "mean of all atoms": 0.03}, "moments_muB": {"cell": 0.0, "C75": 0.5, "Cl78": 0.12, "Cl77": 0.12, "Cl79": 0.12}, "gap_eV": {"r²SCAN+rVV10": 0.02, "HSE06-D3(BJ)": 0.06}, "dipole_e_Å": -0.46}, {"state": "the path's end", "is": "a minimum", "energy_eV": -1.9, "lengths_Å": {"C75–As6": 2.03, "Cl76–Ga4": 2.16, "C75–Cl76": 4.06}, "bonded_neighbours_Å": {"Ga4": "Cl76 2.16, As11 2.42, As10 2.43, As6 2.62", "As6": "C75 2.03, As12 2.48, As14 2.48, Ga4 2.62", "C75": "Cl79 1.77, Cl77 1.77, Cl78 1.77, As6 2.03", "Cl76": "Ga4 2.16"}, "loewdin_charges_e": {"Ga4": 0.3, "As6": 0.37, "C75": -0.08, "Cl76": -0.26, "mean of all atoms": 0.03}, "gap_eV": {"r²SCAN+rVV10": 0.99, "HSE06-D3(BJ)": 1.44}, "dipole_e_Å": -0.39}]}, "structures": {"about": "Positions in Å of the reacting groups and the atoms that hold them, with the vacuum along +z. The slab is periodic in its plane, so two bonded atoms may be printed a cell apart. The minima and saddles are r²SCAN+rVV10's.", "the path's start": "Ga4 6.49 6.49 16.25; As6 8.21 8.19 16.77; As10 7.13 4.31 15.45; As11 4.31 7.14 15.43; As12 9.86 7.10 15.25; As14 7.10 9.85 15.26; C75 5.75 6.84 20.01; Cl76 5.88 5.52 18.77; Cl77 5.40 8.37 19.19; Cl78 4.46 6.42 21.12; Cl79 7.29 6.95 20.85", "the saddle": "Ga4 6.45 6.43 16.44; As6 8.21 8.18 16.78; As10 7.14 4.33 15.41; As11 4.34 7.12 15.44; As12 9.84 7.09 15.25; As14 7.10 9.83 15.26; C75 5.84 7.12 20.10; Cl76 6.01 5.53 18.58; Cl77 5.50 8.56 19.21; Cl78 4.55 6.59 21.10; Cl79 7.38 7.12 20.87", "the path's end": "Ga4 6.14 6.15 16.68; As6 7.99 7.99 16.51; As10 7.14 4.31 15.44; As11 4.31 7.14 15.43; As12 9.92 7.05 15.28; As14 7.05 9.93 15.29; C75 8.71 8.64 18.30; Cl76 5.80 5.85 18.79; Cl77 7.38 9.43 19.17; Cl78 9.27 7.23 19.20; Cl79 10.03 9.77 18.01"}, "run_times": ["relaxations with the learned potential PET-MAD and D3(BJ) (74 atoms): 33 s on 8 vCPUs (Intel Xeon).", "search for the step's paths with the learned potential PET-MAD and D3(BJ) (79 atoms): 2,111 s on 16 vCPUs (AMD EPYC).", "r²SCAN+rVV10 relaxation in our DFT code, with the learned potential PET-MAD choosing the steps, 4 runs (74 to 79 atoms): 62 to 363 s each on 16 vCPUs (AMD EPYC, Intel Xeon).", "r²SCAN+rVV10 single point in our DFT code, with a search for lower electronic states, 14 runs (74 to 79 atoms): 116 to 1,114 s each on 16 vCPUs (AMD EPYC, Intel Xeon).", "r²SCAN+rVV10 relaxation of a molecule in our DFT code, with the learned potential PET-MAD choosing the steps (5 atoms): 31 s on 8 vCPUs (Intel Xeon).", "r²SCAN+rVV10 single point of a molecule in our DFT code, with a search for lower electronic states (5 atoms): 38 s on 8 vCPUs (Intel Xeon).", "r²SCAN+rVV10 search for saddles and their ends in our DFT code, with the learned potential PET-MAD choosing the steps, 2 runs (79 atoms): 2,437 to 11,684 s each on 16 vCPUs (AMD EPYC, Intel Xeon).", "rev-vdW-DF2 single point of a molecule in our DFT code, with a search for lower electronic states (5 atoms): 46 s on 8 vCPUs (Intel Xeon).", "RPBE single point of a molecule in our DFT code, with a search for lower electronic states (5 atoms): 25 s on 8 vCPUs (Intel Xeon).", "HSE06-D3(BJ) single point of a molecule in our DFT code, with a search for lower electronic states (5 atoms): 46 s on 8 vCPUs (Intel Xeon).", "rev-vdW-DF2 single point in our DFT code, with a search for lower electronic states (74 atoms): 117 s on 16 vCPUs (AMD EPYC).", "RPBE single point in our DFT code, with a search for lower electronic states (74 atoms): 122 s on 16 vCPUs (AMD EPYC).", "HSE06-D3(BJ) single point in our DFT code, with a search for lower electronic states (74 atoms): 1,035 s on 16 vCPUs (Intel Xeon).", "rev-vdW-DF2 single points on 4 structures in our DFT code, with a search for lower electronic states (79 atoms): 965 s on 16 vCPUs (Intel Xeon).", "RPBE single points on 4 structures in our DFT code, with a search for lower electronic states (79 atoms): 2,254 s on 16 vCPUs (Intel Xeon).", "HSE06-D3(BJ) single points on 4 structures in our DFT code, with a search for lower electronic states (79 atoms): 110 s on one H100.", "r²SCAN+rVV10 force constants by finite differences in our DFT code, 5 runs (74 to 79 atoms): 551 to 19,356 s each on 16 vCPUs (AMD EPYC, Intel Xeon).", "r²SCAN+rVV10 force constants by finite differences in our DFT code (5 atoms): 193 s on 8 vCPUs (Intel Xeon)."]}